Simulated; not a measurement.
{"formula": "ZrNiBN", "space_group": "P4/nmm", "property": "electric field gradients and quadrupole couplings", "method": {"name": "r²SCAN", "program": "our DFT code", "known_error": "In our tests on 74 crystals, 83 quadrupole couplings of various elements lay typically 10% from the measured ones, and within 25% four times in five, though small ones can be far off."}, "notes": ["The gradients are for atoms at rest. Vzz is the tensor's principal value of largest size. A coupling is the size of eQVzz/h, for the isotope's tabulated quadrupole moment Q (Stone, IAEA, INDC(NDS)-0833, 2021).", "The gradient at Ni is less sure than the known error says. In our repeats of gradients over 0.3 × 10²¹ V/m² that passed our other checks, our DFT code's and VASP's sizes differed by over a quarter at 17 of 48 sites of Ni and 12 of 44 of Ir, against 4% of all others."], "caution": "Some of these results are doubtful; see the notes after them.", "structure": {"origin_choice": 2, "cell": {"a": 3.338, "c": 7.296}, "sites": [["Zr", "2c", 0.25, 0.25, 0.3236], ["Ni", "2a", 0.75, 0.25, 0], ["B", "2c", 0.25, 0.25, 0.8321], ["N", "2c", 0.25, 0.25, 0.628]], "relaxed_in": "r²SCAN", "starting_structure": "a calculated one from the Alexandria database"}, "values": {"sites": {"Zr": {"Vzz_1e21_V_per_m2": -8.32, "asymmetry": 0.0, "isotope": "91Zr", "quadrupole_coupling_size_MHz": 35.4, "highest_NQR_line_MHz": 10.6}, "Ni": {"Vzz_1e21_V_per_m2": -1.45, "asymmetry": 0.0, "isotope": "61Ni", "quadrupole_coupling_size_MHz": 5.69, "highest_NQR_line_MHz": 2.85}, "B": {"Vzz_1e21_V_per_m2": -0.83, "asymmetry": 0.0, "Vzz_axis": "along c (towards a neighbouring N)", "isotope": "11B", "quadrupole_coupling_size_MHz": 0.811, "highest_NQR_line_MHz": 0.406}, "N": {"Vzz_1e21_V_per_m2": -1.55, "asymmetry": 0.0, "isotope": "14N", "quadrupole_coupling_size_MHz": 0.767, "highest_NQR_line_MHz": 0.575}}}, "ground_state": {"method": "r²SCAN", "program": "our DFT code", "energy_above_hull_meV_per_atom": 47, "magnetic_order": "none"}, "notes_on_the_results": {"notes": ["By Löwdin's projections, B's p orbital along the axis of Vzz holds 0.87 electrons, and the two across it 0.92 each on average. These counts move charge from anions to cations, so they compare only between sites with like neighbours, and to about 0.03 electron. In our tests an imbalance of under 0.2 electron followed the gradient poorly.", "At Zr, Ni and N, a coarser mesh of k-points may change the gradient by up to a quarter, or by 0.04 × 10²¹ V/m² where it is small."]}, "run_times": {"this_property": ["Our DFT code, r²SCAN single point with electric field gradients (8 atoms, 4,624 k-points): 7 s on 16 vCPUs (AMD EPYC).", "Our DFT code, r²SCAN single point with electric field gradients (8 atoms, 2,352 k-points): 24 s on 4 vCPUs (Intel Xeon).", "Our DFT code, r²SCAN single point (8 atoms, 1,152 k-points): 24 s on 4 vCPUs (Intel Xeon).", "Together these used 5.1 vCPU-minutes."]}}